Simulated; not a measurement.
{"material": "Na(110) on LiF(001) (rock salt structure)", "family": "metal films on oxides and halides", "design": {"metal": "Na(110)", "substrate": "LiF(001)"}, "interface": "Na(110) on LiF(001) (rock salt structure)", "metal_structure": "bcc", "model": "A clean film on a clean face, at 0 K. It is strained to a common cell with at least six of its atoms to a layer, and never to a smaller one or a multiple of that, even where the two lattices match, so it usually meets the face at many different sites. The work of adhesion is the work to part them, or twice the metal's surface energy if that is less. The contact angle follows from it by the Young–Dupré equation.", "method": "r²SCAN+rVV10 with PAW at 450 eV, in the DFT code. The learned potential PET-MAD searched for the face's reconstruction and the film's placing, and DFT relaxed the lowest that it found, with the ceramic's lower half held and the film's outer layers rigid. There is no dipole correction. Each material's crystal and surface energy, and an insulator's band edges, were calculated once beforehand, and aren't among this design's timed runs.", "check_against_measurements": {"summary": "The work of adhesion was compared with published wetting, mostly read at second hand (Harding 1970, Ogino 1973, Li 1992, Gladkikh 2015, and others). Nearly all is of liquid drops, whose works were divided by 0.78, the median ratio of the liquids' measured tensions to the calculated surface energies. On 46 pairs, changes were 0.73 J/m² off, against 0.84 for predicting none, but changes of substrate alone were no better than predicting none, and Fe, Co and Ni on silica came out about 1 J/m² too low. So the least change is supported only for a change of metal. A single contact angle, fitted to all pairs, does better, at 0.60. Pairs that reacted in the laboratory were left out, though some are allowed here, such as Ti on MgO. The angle was not scored, and the height and the barrier are unchecked. Three pairs that were found later, on Y₂O₃ and BaTiO₃, were missed by 0.4 to 0.6 J/m², and leave those figures nearly as they are. Only 16 of the listed crystals were compared, so the rest are unchecked, as are films of Sb, Bi and compounds.", "properties": {"work of adhesion": {"bar": "missed, with an error in a change of 0.73 J/m² where at most 0.45 was allowed, and 73% of signs right where 80% were needed", "least_change_taken_as_resolved": "0.8 J/m²"}}, "failed": {"a work of adhesion's change between two substrates": "an error in a change of 0.68 J/m², against a bar of 0.45 and 0.60 for predicting no change"}}, "known_limit": "The work to part is the strained film's, while the metal's surface energy is the unstrained one. The contact angle, the cap on the work of adhesion and any interface energy therefore mix the two, and may be biased where the strain changes the film's area by over 5%, as it does in this cell. The size of that bias wasn't calculated.", "work_of_adhesion_J_per_m2": 0.11, "work_to_part_J_per_m2": 0.11, "work_to_part_before_sides_relax_J_per_m2": 0.13, "work_to_part_by_PET_MAD_J_per_m2": 0.39, "given_back_as_sides_relax_J_per_m2": {"film": 0.01, "ceramic": 0.01}, "contact_angle_degrees": 124, "metal_surface_energy_J_per_m2": 0.26, "ceramic_surface_energy_mean_of_both_faces_J_per_m2": 0.54, "first_layer_above_highest_ceramic_atom_angstrom": 3.07, "first_layer_to_nearest_ceramic_atom": {"Na–F": {"least_angstrom": 2.93, "mean_angstrom": 3.31, "film_atoms": 6, "film_atoms_near_the_least": 3, "near_means_within_angstrom": 0.35}, "Na–Li": {"least_angstrom": 3.37, "mean_angstrom": 3.44, "film_atoms": 6, "film_atoms_near_the_least": 6, "near_means_within_angstrom": 0.35}}, "in_the_top_angstrom_of_a_cell_of_the_bare_face": "1 F and 1 Li", "area_angstrom2": 78.9, "film_principal_strains": [0.0554, -0.005], "angle_as_laid_between_film_shortest_in_plane_bond_and_face_shortest_repeat_degrees": 7.1, "k_mesh": [4, 2, 1], "electron_barrier_with_HSE06_edges_eV": 4.55, "ceramic_HSE06_gap_on_its_mesh_eV": 11.8, "barrier_range_over_the_middle_atoms_eV": 0.06, "barrier_definition": "The bulk's HSE06 conduction edge, lined up on the electrostatic potential at the slab's middle atoms, less the slab's r²SCAN+rVV10 Fermi level. The range is the span of those atoms' line-ups. That span is between single sites of a thin, relaxed slab, and isn't the mean's error. In 173 test designs the innermost atoms alone moved the mean by at most about 0.25 eV.", "bulk_HSE06_and_r2SCAN_edges_seconds_on_16_CPUs": 9, "structure_relaxed_by_PET_MAD": {"cell_angstrom": [[2.81, 5.619, 0.0], [-11.238, 5.619, 0.0], [0.0, 0.0, 30.572]], "elements": ["F", "F", "F", "F", "F", "F", "F", "F", "F", "F", "Li", "Li", "Li", "Li", "Li", "Li", "Li", "Li", "Li", "Li", "F", "F", "F", "F", "F", "F", "F", "F", "F", "F", "Li", "Li", "Li", "Li", "Li", "Li", "Li", "Li", "Li", "Li", "F", "F", "F", "F", "F", "F", "F", "F", "F", "F", "Li", "Li", "Li", "Li", "Li", "Li", "Li", "Li", "Li", "Li", "F", "F", "F", "F", "F", "F", "F", "F", "F", "F", "Li", "Li", "Li", "Li", "Li", "Li", "Li", "Li", "Li", "Li", "F", "F", "F", "F", "F", "F", "F", "F", "F", "F", "Li", "Li", "Li", "Li", "Li", "Li", "Li", "Li", "Li", "Li", "Na", "Na", "Na", "Na", "Na", "Na", "Na", "Na", "Na", "Na", "Na", "Na", "Na", "Na", "Na", "Na", "Na", "Na", "Na", "Na", "Na", "Na", "Na", "Na"], "positions_angstrom": [[-7.024, 7.026, 5.5], [-7.024, 9.835, 5.5], [-4.215, 4.216, 5.5], [-4.215, 7.026, 5.5], [-7.024, 4.216, 5.5], [-1.405, 4.216, 5.5], [-1.405, 7.026, 5.5], [-9.834, 7.026, 5.5], [1.404, 4.216, 5.5], [-1.405, 1.407, 5.5], [-8.428, 5.622, 5.559], [-8.428, 8.431, 5.559], [-5.619, 2.812, 5.559], [-5.619, 5.622, 5.559], [-5.619, 8.431, 5.559], [-2.809, 2.812, 5.559], [-2.809, 5.622, 5.559], [0.0, 0.003, 5.559], [0.0, 2.812, 5.559], [0.0, 5.622, 5.559], [-8.428, 5.621, 7.512], [-8.428, 8.43, 7.512], [-5.619, 2.812, 7.512], [-5.619, 5.621, 7.512], [-5.619, 8.43, 7.512], [-2.809, 2.812, 7.512], [-2.809, 5.621, 7.512], [0.0, 0.002, 7.512], [0.0, 2.812, 7.512], [0.0, 5.621, 7.512], [-7.023, 7.026, 7.5], [-7.023, 9.835, 7.5], [-4.214, 4.216, 7.5], [-4.214, 7.026, 7.5], [-7.023, 4.216, 7.5], [-1.404, 4.216, 7.5], [-1.404, 7.026, 7.5], [-9.833, 7.026, 7.5], [1.405, 4.216, 7.5], [-1.404, 1.407, 7.5], [-7.024, 7.024, 9.497], [-7.024, 9.833, 9.497], [-4.214, 4.214, 9.497], [-4.214, 7.024, 9.497], [-7.024, 4.214, 9.497], [-1.405, 4.214, 9.497], [-1.405, 7.024, 9.497], [-9.833, 7.024, 9.497], [1.405, 4.214, 9.497], [-1.405, 1.405, 9.497], [-8.428, 5.619, 9.497], [-8.428, 8.428, 9.497], [-5.619, 2.81, 9.497], [-5.619, 5.619, 9.497], [-5.619, 8.428, 9.497], [-2.81, 2.81, 9.497], [-2.81, 5.619, 9.497], [0.0, 0.0, 9.497], [0.0, 2.81, 9.497], [0.0, 5.619, 9.497], [-8.417, 5.602, 11.534], [-8.428, 8.428, 11.52], [-2.823, 8.422, 11.6], [-5.607, 5.597, 11.584], [-5.589, 8.414, 11.572], [-2.795, 2.818, 11.598], [-2.81, 5.619, 11.612], [2.8, 5.636, 11.529], [-0.03, 2.825, 11.569], [-0.011, 5.643, 11.579], [-7.025, 7.022, 11.447], [-7.022, 9.828, 11.43], [-4.212, 4.209, 11.456], [-4.22, 7.015, 11.41], [-7.033, 4.211, 11.396], [-1.399, 4.228, 11.408], [-1.407, 7.033, 11.456], [-9.836, 7.032, 11.432], [1.405, 4.22, 11.447], [-1.395, 1.413, 11.394], [-7.046, 7.018, 13.579], [-7.028, 9.832, 13.574], [-4.221, 4.184, 13.731], [-4.244, 7.0, 13.829], [-7.074, 4.228, 13.811], [-1.374, 4.244, 13.826], [-1.394, 7.053, 13.724], [-9.835, 7.028, 13.572], [1.423, 4.227, 13.57], [-1.353, 1.398, 13.802], [-8.467, 5.656, 13.404], [-8.429, 8.433, 13.399], [-2.842, 8.432, 13.493], [-5.654, 5.598, 13.474], [-5.673, 8.423, 13.471], [-2.768, 2.815, 13.489], [-2.807, 5.625, 13.526], [2.848, 5.588, 13.396], [0.057, 2.828, 13.465], [0.043, 5.652, 13.468], [-8.323, 8.415, 16.528], [-9.099, 12.243, 16.097], [-12.296, 10.228, 16.167], [-12.614, 14.065, 16.164], [-15.778, 12.29, 16.18], [-4.885, 10.258, 16.117], [-6.434, 7.479, 19.199], [-6.978, 11.264, 19.042], [-10.322, 9.426, 19.155], [-10.744, 13.146, 19.128], [-14.004, 11.266, 19.146], [-14.45, 15.001, 19.135], [-8.369, 8.474, 22.096], [-8.837, 12.22, 22.096], [-12.115, 10.348, 22.096], [-12.583, 14.094, 22.096], [-15.861, 12.22, 22.096], [-5.091, 10.348, 22.096], [-6.496, 7.538, 25.072], [-6.964, 11.284, 25.072], [-10.242, 9.411, 25.072], [-10.71, 13.157, 25.072], [-13.988, 11.284, 25.072], [-14.456, 15.03, 25.072]]}, "structure_relaxed_by_DFT": {"cell_angstrom": [[2.81, 5.619, 0.0], [-11.238, 5.619, 0.0], [0.0, 0.0, 30.572]], "elements": ["F", "F", "F", "F", "F", "F", "F", "F", "F", "F", "Li", "Li", "Li", "Li", "Li", "Li", "Li", "Li", "Li", "Li", "F", "F", "F", "F", "F", "F", "F", "F", "F", "F", "Li", "Li", "Li", "Li", "Li", "Li", "Li", "Li", "Li", "Li", "F", "F", "F", "F", "F", "F", "F", "F", "F", "F", "Li", "Li", "Li", "Li", "Li", "Li", "Li", "Li", "Li", "Li", "F", "F", "F", "F", "F", "F", "F", "F", "F", "F", "Li", "Li", "Li", "Li", "Li", "Li", "Li", "Li", "Li", "Li", "F", "F", "F", "F", "F", "F", "F", "F", "F", "F", "Li", "Li", "Li", "Li", "Li", "Li", "Li", "Li", "Li", "Li", "Na", "Na", "Na", "Na", "Na", "Na", "Na", "Na", "Na", "Na", "Na", "Na", "Na", "Na", "Na", "Na", "Na", "Na", "Na", "Na", "Na", "Na", "Na", "Na"], "positions_angstrom": [[-7.024, 7.026, 5.5], [-7.024, 9.835, 5.5], [-4.215, 4.216, 5.5], [-4.215, 7.026, 5.5], [-7.024, 4.216, 5.5], [-1.405, 4.216, 5.5], [-1.405, 7.026, 5.5], [-9.834, 7.026, 5.5], [1.404, 4.216, 5.5], [-1.405, 1.407, 5.5], [-8.428, 5.622, 5.559], [-8.428, 8.431, 5.559], [-5.619, 2.812, 5.559], [-5.619, 5.622, 5.559], [-5.619, 8.431, 5.559], [-2.809, 2.812, 5.559], [-2.809, 5.622, 5.559], [0.0, 0.003, 5.559], [0.0, 2.812, 5.559], [0.0, 5.622, 5.559], [-8.428, 5.621, 7.512], [-8.428, 8.43, 7.512], [-5.619, 2.812, 7.512], [-5.619, 5.621, 7.512], [-5.619, 8.43, 7.512], [-2.809, 2.812, 7.512], [-2.809, 5.621, 7.512], [0.0, 0.002, 7.512], [0.0, 2.812, 7.512], [0.0, 5.621, 7.512], [-7.023, 7.026, 7.5], [-7.023, 9.835, 7.5], [-4.214, 4.216, 7.5], [-4.214, 7.026, 7.5], [-7.023, 4.216, 7.5], [-1.404, 4.216, 7.5], [-1.404, 7.026, 7.5], [-9.833, 7.026, 7.5], [1.405, 4.216, 7.5], [-1.404, 1.407, 7.5], [-7.024, 7.024, 9.497], [-7.024, 9.833, 9.497], [-4.214, 4.214, 9.497], [-4.214, 7.024, 9.497], [-7.024, 4.214, 9.497], [-1.405, 4.214, 9.497], [-1.405, 7.024, 9.497], [-9.833, 7.024, 9.497], [1.405, 4.214, 9.497], [-1.405, 1.405, 9.497], [-8.428, 5.619, 9.497], [-8.428, 8.428, 9.497], [-5.619, 2.81, 9.497], [-5.619, 5.619, 9.497], [-5.619, 8.428, 9.497], [-2.81, 2.81, 9.497], [-2.81, 5.619, 9.497], [0.0, 0.0, 9.497], [0.0, 2.81, 9.497], [0.0, 5.619, 9.497], [-8.429, 5.616, 11.464], [-8.429, 8.429, 11.461], [-2.819, 8.421, 11.494], [-5.617, 5.617, 11.48], [-5.613, 8.421, 11.479], [-2.8, 2.815, 11.492], [-2.806, 5.622, 11.498], [2.809, 5.622, 11.463], [-0.006, 2.819, 11.477], [-0.006, 5.624, 11.482], [-7.023, 7.021, 11.472], [-7.02, 9.832, 11.469], [-4.213, 4.21, 11.509], [-4.216, 7.02, 11.488], [-7.029, 4.209, 11.489], [-1.404, 4.219, 11.486], [-1.406, 7.031, 11.485], [-9.837, 7.026, 11.469], [1.403, 4.218, 11.473], [-1.4, 1.411, 11.489], [-7.037, 7.024, 13.457], [-7.028, 9.833, 13.458], [-4.217, 4.214, 13.461], [-4.236, 7.012, 13.557], [-7.047, 4.22, 13.484], [-1.383, 4.228, 13.563], [-1.401, 7.033, 13.51], [-9.832, 7.025, 13.457], [1.415, 4.216, 13.454], [-1.382, 1.402, 13.473], [-8.447, 5.637, 13.401], [-8.429, 8.43, 13.381], [-2.818, 8.434, 13.456], [-5.645, 5.604, 13.413], [-5.644, 8.429, 13.433], [-2.801, 2.806, 13.453], [-2.809, 5.622, 13.452], [2.824, 5.602, 13.4], [0.025, 2.809, 13.431], [0.026, 5.639, 13.417], [-8.387, 8.42, 16.799], [-9.024, 12.181, 16.655], [-12.264, 10.213, 16.448], [-12.626, 14.003, 16.774], [-15.814, 12.223, 16.466], [-4.979, 10.262, 16.627], [-6.43, 7.485, 19.469], [-6.977, 11.261, 19.439], [-10.346, 9.428, 19.456], [-10.733, 13.144, 19.55], [-14.004, 11.266, 19.416], [-14.47, 15.017, 19.539], [-8.376, 8.48, 22.381], [-8.845, 12.226, 22.381], [-12.122, 10.353, 22.381], [-12.591, 14.099, 22.381], [-15.868, 12.226, 22.381], [-5.099, 10.353, 22.381], [-6.503, 7.543, 25.358], [-6.972, 11.289, 25.358], [-10.249, 9.416, 25.358], [-10.718, 13.162, 25.358], [-13.995, 11.289, 25.358], [-14.464, 15.035, 25.358]]}, "run_times": ["search of a film's placings with PET-MAD (124 atoms): 65 s on 16 vCPUs (Intel Xeon).", "r²SCAN+rVV10 relaxation of a slab, 5 runs (24 to 124 atoms): 26 to 1,522 s each on 16 vCPUs (AMD EPYC, Intel Xeon).", "r²SCAN+rVV10 levels of a slab (124 atoms): 36 s on 16 vCPUs (AMD EPYC)."]}